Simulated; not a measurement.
{"formula": "PdPtGa", "space_group": "Pnma", "property": "plasma frequency and Fermi velocity", "method": {"name": "r²SCAN", "program": "The DFT code and BoltzTraP2 26.3.1", "known_error": "In our tests on 28 metals, its plasma frequencies missed the measured ones by 13% in the median and were mostly too high, most of all in the magnets Fe and FeSn, at 1.7 and 2.6 times the measured."}, "notes": ["BoltzTraP2 interpolated the bands from 1332 irreducible k-points. The sums over the Fermi surface are at 300 K, without spin–orbit coupling. The plasma frequency is Drude's, unscreened. All electrons are taken to have one mean free path λ, which isn't calculated. Correlations that make electrons heavier are left out."], "values": {"plasma_frequency_eV": 4.61, "rms_fermi_velocity_1e5_m_per_s": 5.33, "resistivity_times_mean_free_path_1e-16_ohm_m2": 13.5, "lowest_plasma_frequency_eV": 3.81, "highest_plasma_frequency_eV": 5.11, "resistivity_times_mean_free_path_along_best_axis_1e-16_ohm_m2": 11.8, "resistivity_times_mean_free_path_along_worst_axis_1e-16_ohm_m2": 19.0}, "structure": {"cell": {"a": 5.606, "b": 4.057, "c": 7.804}, "sites": [["Pd", "4c", 0.0418, 0.25, 0.2028], ["Pt", "4c", 0.1625, 0.25, 0.5664], ["Ga", "4c", 0.2109, 0.25, 0.8896]], "relaxed_in": "r²SCAN", "starting_structure": "a calculated one from the Alexandria database"}, "ground_state": {"method": "r²SCAN", "program": "dft", "energy_above_hull_meV_per_atom": 0, "magnetic_order": "none"}, "notes_on_the_results": {"notes": ["The plasma frequency is 5.11 eV along c, 4.82 along b and 3.81 along a, with a root mean square of 4.61. On their own k-mesh, these sums have 0.42 states per eV and atom at the Fermi level.", "The resistivity times λ is 11.8 × 10⁻¹⁶ Ω m² along b, 11.9 along c and 19.0 along a, with a harmonic mean of 13.5."]}, "run_times": {"this_property": ["r²SCAN single point with band energies, 8 runs (12 atoms, 240 k-points): from 12 s (bands at 84 k-points) to 30 s (bands at 666 k-points) on 16 vCPUs (AMD EPYC), summing to 2.9 min.", "BoltzTraP2, band interpolation and Boltzmann transport, 4 runs (12 atoms, 4 bands): from 6 s (210 irreducible k-points) to 15 s (1,332 irreducible k-points) on 4 vCPUs (AMD EPYC), summing to 35 s.", "Together these used 49 vCPU-minutes."]}}